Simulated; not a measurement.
{"material": "amorphous Ge₄₉S₃₇Se₁₄", "family": "infrared chalcogenide glasses", "design": {"base": "Ge", "second": "S", "second_percent": 37, "third": "Se", "third_percent": 14, "fourth": null, "fourth_percent": 0}, "nominal_atomic_percent": {"Ge": 49.0, "S": 37.0, "Se": 14.0}, "method": "One cell of this glass, which learned potentials quenched from the melt and DFT then relaxed. One cell's values scatter about the glass's. The melts were cooled under a load, which was chosen to bring six trial glasses near their measured densities. So fast a quench leaves more disorder than a real glass has, and the composition may really crystallise or unmix. VASP then calculated the cells in r²SCAN+rVV10 at one k-point, without spin. A cell counts as relaxed if no force is over 0.15 eV/Å. A learned potential proposes how the ions follow a strain or a field, and directions in which it slides are pinned. That can leave one cell's modulus a fifth too high. The moduli are Voigt's averages, an upper bound. Neighbours are counted within 0.4 Å of the sum of their covalent radii but not across four-membered rings, and their means are over the atoms. The mean bond length averages each kind of bond's median. The formation energy is from the elements' crystals and molecules, whose runs had their own cutoff and k-meshes, with no correction. The electrons' responses are plain r²SCAN's. The spectrum is of independent electrons on a finer mesh, with the empty bands raised by HSE06's shift. Tauc's line is fitted where α is 100,000 to 400,000 per cm. The index is at 1550 nm, from that spectrum alone. The index leaves out the defects' absorption, below the Tauc gap or under 0.25 eV in r²SCAN. A nearly gapless cell's index can be a fifth from the others'.", "check_against_measurements": {"summary": "Against measurements on chalcogenide films and glasses, this method's mean error, and its root-mean-square error in a change, were: density 3% low and 4% (32 cases, and 1 with no value); Young's modulus 14% low and 20% (32 cases); index 7% high and 11% (18 cases); dielectric constant κ 4% high and 24% (8 cases, and 2 with no value); Tauc gap 22% low and 29% (27 cases). Over amorphous materials of all sorts, they were 1% high and 2% for 50 bond lengths, and 1% high and 13% for 53 coordination numbers. Between like materials the Tauc gap did no better than predicting no change. There were too few cases to judge dielectric constant κ. No formation energy or thermal conductivity was compared.", "properties": {"density": {"bar": "met", "least_change_taken_as_resolved": "10%"}, "Young's modulus": {"bar": "missed, with an error in a change of 20%, against a bar of 13% and 44% for predicting no change", "least_change_taken_as_resolved": "22%"}, "refractive index": {"bar": "missed, with an error in a change of 11%, against a bar of 3.5% and 22% for predicting no change", "least_change_taken_as_resolved": "13%"}, "mean bond length": {"bar": "missed, with an error in a change of 2.7% among films, against a bar of 2% and 22% for predicting no change", "least_change_taken_as_resolved": "4%"}, "mean coordination number": {"bar": "missed, with an error in a change of 13% (15% among films), against a bar of 10% and 69% for predicting no change", "least_change_taken_as_resolved": "17%"}}, "failed": {"Tauc gap, between like materials": "an error in a change of 29%, against a bar of 9% and 24% for predicting no change"}}, "atoms_in_the_cell": {"Ge": 49, "S": 37, "Se": 14}, "density_g_per_cm3": 3.999, "youngs_modulus_gpa": 34.938, "mean_coordination": 2.96, "mean_bond_length_angstrom": 2.428, "formation_energy_ev_per_atom": -0.163, "bulk_modulus_gpa": 24.85, "shear_modulus_gpa": 13.802, "failures": [], "structure_from_the_learned_potential": {"cubic_cell_side_angstrom": 13.453, "positions_angstrom": {"Ge": [[2.317, 3.126, 8.919], [9.25, 7.162, 2.674], [4.555, 13.422, 3.943], [6.879, 2.43, 9.253], [2.533, 0.821, 5.334], [1.335, 6.178, 6.582], [3.235, 13.051, 8.169], [1.588, 7.576, 8.697], [4.526, 0.649, 11.627], [6.974, 0.063, 4.506], [5.907, 7.896, 3.223], [11.908, 1.917, 1.485], [8.734, 5.874, 10.262], [9.663, 8.771, 12.973], [4.835, 8.798, 8.358], [1.034, 4.406, 2.804], [8.517, 1.682, 11.761], [12.52, 10.439, 0.785], [10.849, 12.341, 7.032], [2.545, 10.828, 9.495], [6.198, 12.32, 12.249], [10.8, 6.021, 5.935], [6.849, 11.872, 7.549], [0.801, 3.759, 12.396], [3.539, 10.988, 1.277], [11.344, 5.076, 1.029], [0.736, 9.389, 10.644], [10.934, 1.92, 12.699], [0.993, 13.204, 13.173], [12.412, 4.107, 8.999], [13.33, 6.524, 1.697], [12.21, 10.038, 9.102], [7.476, 11.82, 10.026], [0.236, 2.304, 6.079], [13.115, 7.177, 11.59], [2.66, 3.186, 4.375], [0.091, 10.326, 6.013], [4.443, 7.069, 1.336], [10.085, 7.606, 7.698], [2.503, 8.889, 4.25], [12.341, 13.097, 4.171], [11.292, 11.965, 10.898], [8.12, 4.496, 7.328], [9.623, 10.026, 7.972], [6.703, 1.507, 1.461], [5.162, 3.011, 12.294], [6.564, 10.339, 2.736], [3.348, 4.867, 1.852], [3.444, 8.135, 11.556]], "S": [[0.258, 1.985, 8.322], [1.211, 6.854, 4.481], [4.605, 3.907, 3.439], [11.393, 11.184, 4.959], [3.758, 6.928, 9.5], [1.006, 4.926, 9.808], [2.329, 0.461, 11.386], [5.045, 0.5, 9.44], [11.999, 8.248, 13.425], [10.878, 3.505, 2.602], [0.637, 2.476, 1.317], [7.549, 6.562, 3.952], [2.598, 9.437, 7.571], [7.735, 10.07, 6.614], [9.467, 4.274, 5.566], [10.921, 6.71, 9.569], [11.38, 13.327, 2.194], [8.028, 11.874, 3.387], [4.433, 11.143, 3.529], [3.304, 3.639, 13.345], [9.285, 5.984, 0.77], [9.145, 3.756, 9.194], [4.688, 0.613, 1.703], [7.852, 0.205, 6.563], [12.748, 4.932, 6.618], [2.822, 8.682, 1.705], [4.742, 11.778, 6.858], [7.84, 0.053, 0.009], [6.315, 3.333, 7.095], [13.074, 11.851, 7.89], [12.628, 8.521, 7.212], [1.114, 6.047, 13.127], [11.543, 4.114, 12.345], [0.676, 10.86, 12.558], [4.542, 10.104, 10.487], [6.786, 3.426, 0.351], [5.226, 7.09, 12.714]], "Se": [[11.481, 1.246, 5.675], [5.562, 4.221, 10.362], [7.921, 1.942, 3.407], [12.592, 0.64, 11.479], [5.897, 10.399, 0.346], [10.415, 11.314, 13.061], [9.372, 13.396, 10.038], [7.667, 6.726, 8.0], [2.886, 4.306, 6.621], [9.21, 9.382, 1.949], [11.308, 7.129, 3.901], [4.561, 7.785, 5.112], [1.205, 12.93, 3.745], [8.487, 9.675, 10.122]]}}, "structure_relaxed_by_dft": {"cubic_cell_side_angstrom": 13.444, "positions_angstrom": {"Ge": [[2.231, 3.069, 8.96], [9.253, 7.1, 2.576], [4.572, 13.378, 3.945], [6.839, 2.389, 9.253], [2.528, 0.769, 5.352], [1.35, 6.174, 6.622], [3.14, 13.029, 8.127], [1.506, 7.634, 8.792], [4.557, 0.685, 11.566], [6.987, 0.009, 4.503], [5.918, 7.839, 3.221], [11.926, 1.937, 1.473], [8.716, 5.918, 10.12], [9.726, 8.749, 12.933], [4.755, 8.849, 8.374], [1.046, 4.406, 2.904], [8.57, 1.716, 11.675], [12.546, 10.482, 1.004], [10.745, 12.373, 7.121], [2.45, 10.892, 9.568], [6.236, 12.369, 12.226], [10.743, 5.98, 5.834], [6.808, 11.794, 7.53], [0.759, 3.836, 12.137], [3.541, 10.986, 1.236], [11.38, 5.08, 0.917], [0.638, 9.49, 10.877], [10.984, 1.884, 12.659], [1.034, 13.287, 13.285], [12.216, 4.204, 8.927], [13.397, 6.506, 1.602], [12.073, 10.106, 9.438], [7.435, 11.764, 10.014], [0.25, 2.414, 6.058], [13.024, 7.301, 11.636], [2.751, 3.176, 4.417], [0.005, 10.458, 6.072], [4.428, 7.056, 1.353], [10.555, 7.783, 7.53], [2.534, 8.862, 4.314], [12.322, 13.146, 4.184], [11.278, 11.941, 11.005], [8.028, 4.473, 7.3], [9.539, 10.04, 7.904], [6.714, 1.51, 1.46], [5.153, 3.058, 12.303], [6.579, 10.286, 2.659], [3.364, 4.846, 1.902], [3.445, 8.17, 11.605]], "S": [[0.291, 1.903, 8.251], [1.377, 6.739, 4.45], [4.683, 4.015, 3.51], [11.324, 11.264, 4.995], [3.691, 6.955, 9.524], [0.872, 4.94, 9.773], [2.386, 0.282, 11.388], [4.982, 0.509, 9.356], [12.03, 8.298, 0.144], [10.769, 3.538, 2.468], [0.634, 2.506, 1.344], [7.575, 6.478, 3.885], [2.489, 9.479, 7.616], [7.614, 9.928, 6.621], [9.402, 4.224, 5.536], [11.004, 6.552, 9.367], [11.372, 13.345, 2.178], [8.032, 11.795, 3.399], [4.463, 11.112, 3.48], [3.297, 3.594, 13.393], [9.316, 6.013, 0.606], [9.065, 3.704, 9.182], [4.678, 0.658, 1.712], [7.865, 0.114, 6.563], [12.744, 4.892, 6.549], [2.816, 8.678, 1.726], [4.7, 11.725, 6.854], [7.878, 0.08, 0.0], [6.308, 3.158, 7.059], [12.952, 11.805, 8.064], [12.679, 8.416, 6.916], [1.147, 6.07, 12.98], [11.586, 4.093, 12.208], [0.793, 10.865, 12.858], [4.499, 10.193, 10.499], [6.818, 3.431, 0.345], [5.251, 7.083, 12.749]], "Se": [[11.49, 1.388, 5.584], [5.57, 4.245, 10.362], [7.936, 1.904, 3.41], [12.652, 0.552, 11.456], [5.916, 10.388, 0.22], [10.447, 11.319, 13.157], [9.402, 13.33, 10.061], [7.575, 6.659, 7.968], [2.918, 4.276, 6.689], [9.161, 9.339, 1.898], [11.327, 7.045, 3.755], [4.657, 7.84, 5.171], [1.176, 12.812, 3.772], [8.458, 9.636, 10.122]]}}, "run_times": ["melt and quench on a learned NEP in LAMMPS, and an anneal on PET-MAD-S 1.6, 6 runs (100 atoms): 1,280 to 1,646 s each on 4 vCPUs (AMD EPYC).", "r²SCAN+rVV10 relaxation in VASP, 6 runs (100 atoms): 372 to 916 s each on 16 vCPUs (AMD EPYC, Intel Xeon).", "r²SCAN response to a field in VASP, 4 runs (100 atoms): 1,405 to 1,769 s each on 16 vCPUs (AMD EPYC, Intel Xeon).", "r²SCAN+rVV10 force constants in VASP, 4 runs (100 atoms): 434 to 777 s each on 16 vCPUs (AMD EPYC, Intel Xeon).", "r²SCAN+rVV10 elastic constants in VASP, 6 runs (100 atoms): 632 to 1,196 s each on 16 vCPUs (AMD EPYC, Intel Xeon).", "HSE06 levels in VASP, 4 runs (100 atoms): 108 to 190 s each on 16 vCPUs (AMD EPYC, Intel Xeon).", "r²SCAN optical spectrum in VASP, 4 runs (100 atoms): 344 to 736 s each on 16 vCPUs (AMD EPYC, Intel Xeon)."]}